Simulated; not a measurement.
{"formula": "Eu2MgH6", "space_group": "P-3m1", "property": "relaxed structure and formation energy", "method": {"name": "r²SCAN", "program": "dft", "known_error": "On compounds other than oxides and halides in our tests, it missed measured formation enthalpies by 0.06 eV per atom and volumes by 1.6% on average. Its competing phases and elements may have used any of our builds. Put on one zero, their energies agreed within 0.13 meV per atom in nine of ten, but about one magnetic run in fifty ended in another state."}, "notes": ["The hull is built from a list of measured and predicted phases of these elements, in the same method. Most of those were relaxed by a learned potential and then loosely by DFT, which in a few left the potential's cell as it was.", "The formation energy leaves out zero-point energy, which matters with so much hydrogen.", "The formation energy is relative to distorted bcc Eu (antiferromagnetic in r²SCAN), hcp Mg and H₂ molecules.", "Our list of phases has no other structure of this formula, so none was compared.", "r²SCAN can make the volume of a compound of divalent Eu 5% too small.", "r²SCAN can choose the wrong magnetic order, or give one to a crystal that really has none."], "caution": "Some of these results are doubtful; see the notes after them.", "values": {"formation_energy_eV_per_atom": -0.546, "energy_above_hull_meV_per_atom": 7, "cohesive_energy_eV_per_atom": 2.78, "band_gap_eV": 0.44, "gap_is_direct": false, "least_direct_gap_eV": 0.71, "density_g_per_cm3": 5.44, "volume_Å3_per_atom": 11.34, "magnetic_order": "ferromagnetic", "kind_of_order_is_decided_in_this_method": true, "net_moment_μB_per_formula_unit": 14.0, "dimensions_of_bonding": 3, "is_polar": false, "nearest_neighbours_Å": {"Mg–H": 1.93, "Eu–H": 2.48}, "neighbours": {"Eu": "12 H (3 at 2.48, 3 at 2.49 and 6 at 2.70 Å), 3 Mg at 3.28 Å and 6 Eu (3 at 3.66 and 3 at 3.76 Å) [EuH₁₂ anticuboctahedron]", "Mg": "6 H at 1.93 Å [MgH₆ octahedron, angles 83 to 97°]", "H": "1 Mg at 1.93 Å and 4 Eu (1 at 2.48, 1 at 2.49 and 2 at 2.70 Å)"}, "lowest_mixture_of_other_formulas": [{"formula": "EuMgH4", "space_group": "Cmc2_1", "share_of_atoms": 0.667, "formation_energy_eV_per_atom": -0.488, "structure_is_from": "the Materials Project"}, {"formula": "EuH2", "space_group": "Pnma", "share_of_atoms": 0.333, "formation_energy_eV_per_atom": -0.683, "structure_is_from": "the Materials Project"}], "energy_above_that_mixture_meV_per_atom": 7}, "structure": {"cell": {"a": 5.382, "c": 4.068}, "sites": [["Eu", "2d", "1/3", "2/3", 0.2612], ["Mg", "1a", 0, 0, 0], ["H", "6i", 0.1797, 0.8203, 0.7627]], "relaxed_in": "r²SCAN", "before_relaxation": {"source": "a calculated one from the Materials Project", "space_group": "P-3m1", "cell": {"a": 5.66, "c": 4.219}, "sites": [["Eu", "2d", "1/3", "2/3", 0.2592], ["Mg", "1a", 0, 0, 0], ["H", "6i", 0.1787, 0.8213, 0.7604]]}}, "measured": ["The measured magnetic order is ferromagnetic, at low temperature (Kohlmann et al., Journal of Alloys and Compounds, 2001).", "The measured Curie temperature is 31.6 K (Kohlmann et al., Journal of Alloys and Compounds, 2001).", "A real order can be non-collinear, or repeat over a longer distance than any of the few arrangements that are calculated."], "notes_on_the_results": {"notes": ["DFT reaches this structure both by itself and after a learned potential has taken the relaxation's first steps. Its relaxation looked for no distortion of lower symmetry, except any that an order of spins or orbitals brings. A separate calculation of its harmonic phonons, in the same method, gave an imaginary mode. That may mean that the crystal would distort at 0 K, but in a metal or a magnet it can also be only an error of that calculation. These values are for the structure as given.", "Through its 12 H, Eu shares faces with 8 Eu and 3 Mg, and corners with 6 Eu and 3 Mg. Through its 6 H, Mg shares faces with 6 Eu, and corners with 6 Eu.", "The relaxed crystal is itself among the listed phases, one from the Materials Project, and the Materials Project or the COD lists a sample in its space group.", "The band gap is indirect, from M to a point near k = (0, 0.49, 0.33). Both edges of the gap belong to the majority spin. The least direct gap within one spin lies at K. r²SCAN puts europium's filled 4f states too high, so the real gap may be much wider than r²SCAN's. Here k is in the reciprocal axes of the conventional cell."]}, "run_times": {"relaxation_and_ground_state": ["r²SCAN single point, 13 runs (spin-polarised): from 4 s (9 atoms, 150 k-points) to 20 s (9 atoms, 480 k-points) on 4 vCPUs, summing to 2.4 min.", "r²SCAN single point, 4 runs (18 atoms, spin-polarised, light settings): from 5 s (126 k-points) to 9 s (144 k-points) on 16 vCPUs (AMD EPYC), summing to 29 s.", "r²SCAN single point (36 atoms, 96 k-points, spin-polarised, light settings): 3 s on one H100 GPU.", "r²SCAN relaxation, 2 runs (9 atoms, spin-polarised, 6 steps): 11 s (243 k-points) and 20 s (96 k-points) on 4 vCPUs (Intel Xeon).", "r²SCAN single point with band energies (9 atoms, 480 k-points, bands at 171 k-points, spin-polarised): 27 s on 4 vCPUs (Intel Xeon 6975P-C).", "r²SCAN single point with band energies (9 atoms, 480 k-points, bands at 45 k-points, spin-polarised): 3 s on one H100 GPU.", "Together these used 21 vCPU-minutes and 6 s of an H100."]}}